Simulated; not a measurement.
{"formula": "La2C3", "space_group": "I-43d", "property": "surface energy and work function", "of": {"face": "(2 1 1)", "terminations": ["La, with La at 0.38 Å and C at 0.56 Å beneath it as cut", "La, with C at 0.21 Å, C at 0.93 Å, La at 1.13 Å and C at 1.29 Å beneath it as cut"]}, "method": {"name": "r²SCAN on a slab", "program": "dft", "known_error": "In our r²SCAN tests, work functions were 0.2 eV too low on average and up to 0.7 (37 faces of 16 crystals), and five elements' mean surface energies within 21% of measurement; compounds' are untested."}, "notes": ["The surface stress is rough: in our test on one face of a metal, it went from 0.8 to 1.9 N/m with the mesh and the thickness.", "The cut breaks 27.2 La–C (2.71 to 3.01 Å) and 14.6 La–La (3.62 to 3.83 Å) bonds per nm², for the two new faces together.", "The slab's two sides differ, so its energy and stress are their means, and any pair of numbers is in the order of the terminations.", "The slab is bare and stoichiometric. A learned potential (PET-OMat) chose its cut and starting positions, from which r²SCAN relaxed it, with its middle held. A reconstruction may have been missed, and no other thickness was tried."], "caution": "Some of these results are doubtful; see the notes after them.", "structure": {"cell": {"a": 8.835}, "sites": [["La", "16c", 0.0521, 0.0521, 0.0521], ["C", "24d", 0.3004, 0, 0.25]], "relaxed_in": "r²SCAN", "starting_structure": "a measured one from the Crystallography Open Database", "slab": {"atoms": 60, "thickness_A": 10.8, "surface_cell": {"a": 7.65, "b": 12.49, "gamma": 90.0}}}, "values": {"mean_surface_energy_J_per_m2": 0.9, "work_function_eV": [2.32, 1.71], "mean_tensile_surface_stress_averaged_over_directions_N_per_m": 0.4, "outer_atoms_move_out_from_slab_middle_A": [{"La": -0.25}, {"La": -0.24}]}, "ground_state": {"method": "r²SCAN", "program": "dft", "energy_above_hull_meV_per_atom": 14, "magnetic_order": "none"}, "notes_on_the_results": {"notes": ["Relaxing moves C atoms by up to 1.0 Å, so the values are of a face that has rearranged, and may no longer end as it was cut.", "Another cut of this face gives 0.89 J/m², as the mean of its two sides."]}, "run_times": {"this_property": ["The learned potential PET-OMat, first guess at the structure, which DFT may not use (20 atoms): 8 s on 4 vCPUs (AMD EPYC).", "The learned potential PET-OMat, screening and relaxations of candidate slabs, 4 runs: from 2.9 min (at most 112 atoms, 1 face) to 8.1 min (at most 112 atoms, 7 faces) on 16 vCPUs (AMD EPYC), summing to 20 min.", "r²SCAN relaxation in a fixed cell, 6 runs (cell with vacuum): from 2.3 min (40 atoms, 25 k-points, 9 steps) to 6.3 min (60 atoms, 15 k-points, 15 steps) on 16 vCPUs (AMD EPYC), summing to 28 min.", "r²SCAN single point, 10 runs: from 70 s (20 atoms, 704 k-points) to 4.5 min (80 atoms, 32 k-points, cell with vacuum) on 16 vCPUs (AMD EPYC), summing to 26 min.", "Together these used 20 vCPU-hours.", "These runs were for 6 cuts of its faces together."]}}